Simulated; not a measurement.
{"formula": "MgMoO4", "space_group": "C2/m", "property": "point defect", "of": {"defect": "F on O's site", "site": ["O", "8j", 0.1419, 0.3555, 0.6084]}, "method": {"name": "HSE06 supercell at one k-point, with the atoms held where r²SCAN left them after a search in PBEsol, and corrected for its size", "program": "VASP 6.6.1, with our DFT code for the band gap and the permittivities, and pydefect 0.10.1 for the correction", "known_error": "Twenty donors' levels were 0.13 eV from measured ones on average, but the eight deeper than 0.1 eV were 0.3 off and the worst 1.2."}, "notes": ["Charges from +1 to −1 were calculated, in a supercell of 96 atoms whose images lie 10.6 Å apart. There, at one mean-value k-point, away from Γ, VASP relaxed eleven defect structures with PBEsol, and then, with r²SCAN, the best at each charge that the defect held. A relaxation stops, often at its first step in the second functional, once it is predicted to gain under 4 meV more in the first or 8 meV in the second, and that gain is counted. One that runs out of steps may have up to 50 meV left. The size correction (after Kumagai and Oba) uses a static permittivity of 6.8 to 7.3 by axis. Of three sites it is on the one that is lowest at a charge of +1, by 0.40 and 0.67 eV in PBEsol. Its other charges were started only there, and on another site its levels may differ. Of the five sites that O has, only three were calculated.", "Only the nearest neighbours are listed, so longer bonds may be left out.", "In such a compound of Mo, HSE06's gap may be too wide as well as too narrow, and the levels' depths err with it.", "The remaining notes are on the crystal's structure and ground state.", "In a wide-gap oxide of Ti, V, Nb, Ta, Mo or W, the gap in r²SCAN is typically 0 to 15% below the measured edge of absorption, by our tests."], "caution": "Some of these results are doubtful; see the notes after them.", "structure": {"cell": {"a": 10.289, "b": 9.276, "c": 7.042, "beta": 107.12}, "sites": [["Mg", "4g", 0, 0.1793, 0], ["Mg", "4i", 0.201, 0, 0.3579], ["Mo", "4h", 0, 0.2496, 0.5], ["Mo", "4i", 0.2697, 0, 0.905], ["O", "4i", 0.1407, 0, 0.0392], ["O", "4i", 0.1995, 0, 0.6453], ["O", "8j", 0.0417, 0.1527, 0.3037], ["O", "8j", 0.1343, 0.3441, 0.0282], ["O", "8j", 0.1419, 0.3555, 0.6084]], "relaxed_in": "r²SCAN", "starting_structure": "a measured one from the Crystallography Open Database"}, "values": {"host_band_gap_eV": 5.2, "stable_charges": [1, 0], "transition_levels": [{"charges": "+1/0", "above_valence_band_eV": 3.42, "below_conduction_band_eV": 1.78}]}, "ground_state": {"method": "r²SCAN", "program": "our DFT code", "energy_above_hull_meV_per_atom": 0, "magnetic_order": "none"}, "notes_on_the_results": {"notes": ["VASP then ran HSE06 on three of the defect's structures and on the perfect cell, with the atoms held. Those are the states that were stable in r²SCAN or might become so, and the hybrid hasn't tested any other charge. The valence-band top is the perfect cell's highest level, moved by r²SCAN's step from its k-point to the true top, and the gap of 5.2 eV is HSE06's by our DFT code.", "As the Fermi level rises through the gap, the defect's charge goes from +1 to 0. (+1/0) lies 3.42 eV above the valence-band top and 1.78 eV below the conduction-band bottom. No negative state was found to be stable in the gap (though the crossing (0/−1) lies only 0.32 eV inside the conduction band).", "Counting from the valence-band top, the study from r²SCAN's energies, in the same gap, has (+1/0) at 3.51 eV.", "At a charge of +1, it has 1 Mo at 1.92 Å and 1 Mg at 2.26 Å, where O had 1 Mo at 1.74 Å and 1 Mg at 2.06 Å. At a charge of 0, with one unpaired electron and 85% of the atoms' spin on one Mo, it has 1 Mo at 2.02 Å and 1 Mg at 2.07 Å, where O had 1 Mo at 1.74 Å and 1 Mg at 2.06 Å.", "At a charge of −1, HSE06 leaves a force of 0.9 eV/Å, net of any in the perfect cell, on an atom of a localised state that misses being stable by 0.32 eV, so that state might gain up to some tenths of an eV by relaxing."]}, "run_times": {"this_property": ["Our DFT code, r²SCAN single point (24 atoms, 36 k-points): 21 s on 4 vCPUs (Intel Xeon Platinum 8259CL).", "Our DFT code, HSE06 single point with band energies (24 atoms, 18 k-points, bands at 5 k-points): 87 s on 16 vCPUs (AMD EPYC).", "Our DFT code, r²SCAN single point with band energies (24 atoms, 75 k-points, bands at 4 k-points): 7 s on 16 vCPUs (AMD EPYC).", "Our DFT code, r²SCAN DFPT Γ-point phonons, permittivity and Born charges with their ground state (24 atoms, 36 k-points, further k-points of its own for the field's response): 3.5 min on 4 vCPUs (Intel Xeon Platinum 8375C).", "pydefect, finite-size charge corrections, 12 runs: 2 to 4 s each on 4 vCPUs, summing to 31 s.", "Its runs, timed or not, include those on the perfect crystal, and the semilocal search for the defect's structures."]}}